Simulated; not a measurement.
{"formula": "CoCl2·6H2O", "space_group": "C2/m", "property": "magnetic ordering temperature, exchange couplings and magnons", "method": {"name": "r²SCAN+U+rVV10 (U = 2.3 eV on Co) fit to collinear orders' energies, with a classical Monte Carlo", "program": "The DFT code and UppASD 6.0.2", "known_error": "On oxides and fluorides with a U it was mostly too low, and came within a quarter of the measured ordering temperature for 7 of 9 in our first test but only 1 of 11 in a second, where it gave 0.1 to 2 times the measured one, and it was far too high for a ferromagnetic iodide."}, "notes": ["The couplings are from the energies of collinear orders, with the relaxed crystal held. 10 runs were made, in cells of up to 42 atoms. The k-meshes have 24 to 30 points.", "They are fitted to E = −Σ J e·e over pairs of unit vectors, so a positive J favours parallel spins. There are 5 couplings, out to 8.7 Å, which take in those of longer bonds. They have as many terms as there are energies, so nothing tests the fit.", "The magnons are from linear spin-wave theory without anisotropy.", "The Curie–Weiss temperature is much rougher than an ordering temperature, and can have the wrong sign where couplings compete.", "A coupling's neighbours are the number of such pairs that an atom of its first site has, on average.", "With the same couplings, quantum spins S would have mean-field and Curie–Weiss temperatures (S + 1)/S times as large as these classical ones.", "With a U the couplings and magnons may still be too strong. Classical spins order too low, which can hide that in the temperature.", "The remaining notes are on the crystal's structure and ground state.", "In our tests on oxides, the gap in r²SCAN with a U missed measured ones by 0.5 eV on average, and was about as often too wide as too narrow.", "r²SCAN+U+rVV10 can choose the wrong magnetic order, or give one to a crystal that really has none."], "structure": {"cell": {"a": 10.326, "b": 6.977, "c": 6.429, "beta": 123.36}, "sites": [["Co", "2a", 0, 0, 0], ["O", "4i", 0.2885, 0, 0.7079], ["O", "8j", 0.0341, 0.2044, 0.2607], ["H", "4i", 0.1857, 0, 0.555], ["H", "4i", 0.274, 0, 0.8465], ["H", "8j", 0.0561, 0.2687, 0.7592], ["H", "8j", 0.1056, 0.3088, 0.2831], ["Cl", "4i", 0.2798, 0, 0.1808]], "relaxed_in": "r²SCAN+U+rVV10 (U = 2.3 eV on Co)", "starting_structure": "a calculated one from the Materials Project"}, "values": {"neel_temperature_K": 3.5, "mean_field_temperature_K": 5.7, "curie_weiss_temperature_K": -5.9, "model_keeps_the_order": true, "magnon_bandwidth_meV": 1.0, "fastest_magnon_speed_km_per_s": 0.8, "slowest_magnon_speed_km_per_s": 0.19, "mean_spins_with_what_they_induce_μB": {"Co": 3.0}, "chief_couplings": [{"pair": "Co–Co", "distance_Å": 6.23, "neighbours": 4, "spins": "opposed", "J_meV": -0.35}, {"pair": "Co–Co", "distance_Å": 6.43, "neighbours": 2, "spins": "opposed", "J_meV": -0.01}, {"pair": "Co–Co", "distance_Å": 6.61, "neighbours": 4, "spins": "parallel", "J_meV": -0.01}, {"pair": "Co–Co", "distance_Å": 6.98, "neighbours": 2, "spins": "parallel", "J_meV": 0.0}, {"pair": "Co–Co", "distance_Å": 8.66, "neighbours": 2, "spins": "opposed", "J_meV": -0.04}]}, "measured": ["Measured: Curie-Weiss temperature -3.3 K.", "Measured: Curie-Weiss temperature -2 K.", "Measured: Curie-Weiss temperature -20 K.", "Measured: Néel temperature 2.28 K.", "Measured: Néel temperature 2.289 K (specific heat)."], "ground_state": {"method": "r²SCAN+U+rVV10", "program": "dft", "energy_above_hull_meV_per_atom": 0, "magnetic_order": "antiferromagnetic"}, "notes_on_the_results": {"notes": ["All of one atom's couplings add up to: Co +1.47 meV. In such a sum each counts as positive where it favours this order. In the model, parallel spins lie 1.5 meV per spin above this order, with the structure held.", "In the model this order is stable against every small turn, so no spiral, canting or other order lies lower."]}, "run_times": {"this_property": ["r²SCAN+U+rVV10 single point, 10 runs (42 atoms, spin-polarised): from 8 s (30 k-points) to 14 s (24 k-points) on 16 vCPUs, summing to 1.7 min.", "UppASD, classical Heisenberg Monte Carlo temperature scan with the model's ground state and spin waves (2 spins and 14 couplings per cell, supercells of some thousands of spins): 37 s on 16 vCPUs (AMD EPYC).", "Together these used 37 vCPU-minutes."]}}